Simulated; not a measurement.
{"formula": "CsB5O6(OH)4·2H2O", "space_group": "C2/c", "property": "Bader charges", "method": {"name": "r²SCAN+rVV10, with Bader's analysis of the density", "program": "our DFT code", "known_error": "In our tests on over 100 crystals, our DFT code's and VASP's mean charges of an element differed by 0.01 e in the median, and by about 0.3 e at most, in perchlorates, where our DFT code's match a calculation with all the electrons."}, "notes": ["Sites are numbered by element in the order of the structure's list, and are given only where an element's atoms differ by 0.05 e or more.", "A Bader charge is not an oxidation state: in a salt it's usually smaller, and in an alloy it also counts how the atoms share the space.", "Our own script averages the atoms' charges, and gives any maximum of the density on a bond between two like atoms of a non-metal or metalloid to those atoms.", "The remaining notes are on the crystal's structure and ground state.", "The gap in r²SCAN+rVV10 is typically 20 to 30% too narrow, by our tests."], "structure": {"cell": {"a": 7.88, "b": 11.995, "c": 11.721, "beta": 93.92}, "sites": [["Cs", "4e", 0, 0.2203, 0.25], ["H", "8f", 0.1995, 0.0766, 0.5194], ["H", "8f", 0.1845, 0.516, 0.2477], ["H", "8f", 0.2235, 0.4426, 0.0686], ["H", "8f", 0.2044, 0.0946, 0.7438], ["B", "4e", 0, 0.7193, 0.25], ["B", "8f", 0.0697, 0.2138, 0.5569], ["B", "8f", 0.1282, 0.3633, 0.9309], ["O", "8f", 0.0362, 0.2932, 0.9963], ["O", "8f", 0.0904, 0.2083, 0.6731], ["O", "8f", 0.1227, 0.3535, 0.815], ["O", "8f", 0.1459, 0.1435, 0.4858], ["O", "8f", 0.2285, 0.4427, 0.9839], ["O", "8f", 0.2137, 0.4481, 0.2074]], "relaxed_in": "r²SCAN+rVV10", "starting_structure": "a measured one from the Crystallography Open Database"}, "values": {"mean_charges_e": {"Cs": 0.92, "H": 0.64, "B": 2.43, "O": -1.52}, "charges_of_unlike_sites_e": {"O1": -1.64, "O2": -1.63, "O3": -1.62, "O4": -1.47, "O5": -1.47, "O6": -1.27}, "mean_basin_volumes_Å3": {"Cs": 35.5, "H": 1.7, "B": 1.5, "O": 17.7}}, "ground_state": {"method": "r²SCAN+rVV10", "program": "our DFT code", "energy_above_hull_meV_per_atom": 2, "magnetic_order": "none"}, "notes_on_the_results": {"notes": ["The basins leave out 2% of the cell, where the density is under 0.001 electrons per bohr³.", "The remaining notes are on the crystal's structure and ground state.", "Its volume ends 6% smaller than in the measured structure from which it began. The calculation leaves out thermal and zero-point expansion."]}, "run_times": {"this_property": ["Our DFT code, r²SCAN+rVV10 single point with Bader charges (52 atoms, 96 k-points): 43 s on 16 vCPUs (AMD EPYC)."]}}